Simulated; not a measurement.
{"material": "Re(0001) on Ta₂C(01−11) (anti-CdI₂ structure)", "family": "metal films on conducting carbides and nitrides", "design": {"metal": "Re(0001)", "substrate": "Ta2C(01-11)"}, "interface": "Re(0001) on Ta₂C(01−11) (anti-CdI₂ structure)", "metal_structure": "hcp", "model": "A clean film on a clean face, at 0 K. It is strained to a common cell with at least six of its atoms to a layer, and never to a smaller one or a multiple of that, even where the two lattices match, so it usually meets the face at many different sites. The work of adhesion is the work to part them, or twice the metal's surface energy if that is less. The contact angle follows from it by the Young–Dupré equation.", "method": "r²SCAN+rVV10 with PAW at 450 eV, in the DFT code. The learned potential PET-MAD searched for the face's reconstruction and the film's placing, and DFT relaxed the lowest that it found, with the ceramic's lower half held and the film's outer layers rigid. There is no dipole correction. Each material's crystal and surface energy, and an insulator's band edges, were calculated once beforehand, and aren't among this design's timed runs.", "check_against_measurements": {"summary": "The work of adhesion was compared with published wetting, mostly read at second hand (Samsonov 1980, Xiao 1996, Nicholas 1998, Frage 2002, and others). Nearly all is of liquid drops, whose works were divided by 0.78, the median ratio of the liquids' measured tensions to the calculated surface energies. Only six pairs on these crystals were scored, too few for a verdict. Changes between Ag, Cu, Co and Ni on TiN were 0.89 J/m² off, against 1.68 for predicting none. The one change of substrate was 2.7 J/m² off, against a single doubtful angle for Co on ZrN, so the least change is supported only for a change of metal. On TiN and TiC, Ag, Cu, Co and Sn came out 0.5 to 1.2 J/m² too high. Pairs that reacted in the laboratory or were disputed were left out, though some are allowed here, such as Co on TiC. The angle was not scored, and the height is unchecked. Those six are all on the rock salt structure. Two that were found later, Cu on Mo₂C and Ag on Ti₂SnC, were missed by 0.1 and 0.2 J/m². The second was calculated to wet fully, so its value is just twice silver's surface energy. The other structures are unchecked, as are films of Sb, Bi and compounds.", "properties": {"work of adhesion": {"bar": "missed, with an error in a change of 1.30 J/m² where at most 0.45 was allowed, on 4 independent changes where 8 were needed", "least_change_taken_as_resolved": "1.5 J/m²"}}}, "work_of_adhesion_J_per_m2": 4.66, "work_to_part_J_per_m2": 4.66, "work_to_part_before_sides_relax_J_per_m2": 5.9, "work_to_part_by_PET_MAD_J_per_m2": 4.35, "given_back_as_sides_relax_J_per_m2": {"film": 1.01, "ceramic": 0.23}, "contact_angle_degrees": 63, "metal_surface_energy_J_per_m2": 3.21, "ceramic_surface_energy_mean_of_both_faces_J_per_m2": 3.0, "first_layer_above_highest_ceramic_atom_angstrom": 2.09, "first_layer_to_nearest_ceramic_atom": {"Re–Ta": {"least_angstrom": 2.58, "mean_angstrom": 2.75, "film_atoms": 8, "film_atoms_near_the_least": 8, "near_means_within_angstrom": 0.35}, "Re–C": {"least_angstrom": 2.14, "mean_angstrom": 2.92, "film_atoms": 8, "film_atoms_near_the_least": 4, "near_means_within_angstrom": 0.35}}, "in_the_top_angstrom_of_a_cell_of_the_bare_face": "1 C and 2 Ta", "area_angstrom2": 52.3, "film_principal_strains": [0.0204, -0.0237], "angle_as_laid_between_film_shortest_in_plane_bond_and_face_shortest_repeat_degrees": 31.1, "k_mesh": [4, 4, 1], "crystals": ["Ta₂C is indexed in P-3m1, with a = 3.103 Å, c = 4.933 Å, as DFT relaxed it. It started from the Crystallography Open Database's entry 8101059, which PET-MAD relaxed first."], "structure_relaxed_by_PET_MAD": {"cell_angstrom": [[-4.654, -5.617, 0.0], [4.654, -5.617, 0.0], [0.0, 0.0, 27.319]], "elements": ["Ta", "Ta", "Ta", "C", "C", "C", "Ta", "Ta", "Ta", "Ta", "Ta", "Ta", "C", "C", "C", "Ta", "Ta", "Ta", "Ta", "Ta", "Ta", "C", "C", "C", "Ta", "Ta", "Ta", "Ta", "Ta", "Ta", "C", "C", "C", "Ta", "Ta", "Ta", "Re", "Re", "Re", "Re", "Re", "Re", "Re", "Re", "Re", "Re", "Re", "Re", "Re", "Re", "Re", "Re", "Re", "Re", "Re", "Re", "Re", "Re", "Re", "Re", "Re", "Re", "Re", "Re", "Re", "Re", "Re", "Re"], "positions_angstrom": [[0.0, -4.563, 5.564], [3.103, -4.563, 5.564], [-3.102, -4.563, 5.564], [-1.551, -3.072, 5.5], [1.552, -3.072, 5.5], [0.0, -8.689, 5.5], [0.0, -1.592, 5.847], [-1.551, -7.21, 5.847], [1.552, -7.21, 5.847], [-1.552, -3.292, 7.819], [1.551, -3.292, 7.819], [-0.0, -8.91, 7.819], [-0.0, -1.761, 7.987], [-1.551, -7.378, 7.987], [1.551, -7.378, 7.987], [3.103, -5.849, 8.174], [-3.103, -5.849, 8.174], [-0.0, -5.849, 8.174], [-0.019, -1.994, 10.16], [-1.552, -7.634, 10.196], [1.568, -7.611, 10.157], [3.103, -6.099, 10.418], [-3.104, -6.103, 10.351], [0.004, -6.101, 10.35], [-1.551, -4.59, 10.557], [1.563, -4.586, 10.539], [-0.01, -10.206, 10.54], [3.095, -6.298, 12.707], [-3.105, -6.335, 12.552], [0.013, -6.325, 12.543], [-1.545, -4.797, 12.961], [1.545, -4.773, 12.743], [0.015, -10.397, 12.723], [0.025, -3.276, 12.72], [-1.548, -8.876, 12.967], [1.537, -8.891, 12.719], [-1.549, -6.142, 14.893], [-1.55, -3.466, 14.965], [0.783, -7.56, 14.969], [1.043, -4.826, 14.871], [0.845, -2.048, 15.005], [0.558, -10.464, 14.818], [3.163, -6.307, 15.452], [-1.455, -8.96, 15.529], [-0.816, -7.504, 17.448], [-0.826, -4.822, 17.204], [1.474, -9.04, 17.148], [1.476, -6.204, 17.373], [1.467, -3.448, 17.387], [-3.161, -6.216, 17.174], [-0.82, -2.121, 17.408], [-0.782, -10.471, 17.481], [-1.592, -6.228, 19.594], [-1.592, -3.42, 19.594], [0.735, -7.633, 19.594], [0.735, -4.824, 19.594], [0.735, -2.015, 19.594], [0.735, -10.441, 19.594], [3.062, -6.228, 19.594], [-1.592, -9.037, 19.594], [-0.816, -7.632, 21.819], [-0.816, -4.824, 21.819], [1.511, -9.037, 21.819], [1.511, -6.228, 21.819], [1.511, -3.42, 21.819], [-3.143, -6.228, 21.819], [-0.816, -2.015, 21.819], [-0.816, -10.441, 21.819]]}, "structure_relaxed_by_DFT": {"cell_angstrom": [[-4.654, -5.617, 0.0], [4.654, -5.617, 0.0], [0.0, 0.0, 27.319]], "elements": ["Ta", "Ta", "Ta", "C", "C", "C", "Ta", "Ta", "Ta", "Ta", "Ta", "Ta", "C", "C", "C", "Ta", "Ta", "Ta", "Ta", "Ta", "Ta", "C", "C", "C", "Ta", "Ta", "Ta", "Ta", "Ta", "Ta", "C", "C", "C", "Ta", "Ta", "Ta", "Re", "Re", "Re", "Re", "Re", "Re", "Re", "Re", "Re", "Re", "Re", "Re", "Re", "Re", "Re", "Re", "Re", "Re", "Re", "Re", "Re", "Re", "Re", "Re", "Re", "Re", "Re", "Re", "Re", "Re", "Re", "Re"], "positions_angstrom": [[0.0, -4.563, 5.564], [3.103, -4.563, 5.564], [-3.102, -4.563, 5.564], [-1.551, -3.072, 5.5], [1.552, -3.072, 5.5], [0.0, -8.689, 5.5], [0.0, -1.592, 5.847], [-1.551, -7.21, 5.847], [1.552, -7.21, 5.847], [-1.552, -3.292, 7.819], [1.551, -3.292, 7.819], [-0.0, -8.91, 7.819], [0.0, -1.761, 7.987], [-1.551, -7.378, 7.987], [1.551, -7.378, 7.987], [3.103, -5.849, 8.174], [-3.103, -5.849, 8.174], [0.0, -5.849, 8.174], [-0.015, -1.988, 10.149], [-1.55, -7.614, 10.183], [1.561, -7.6, 10.144], [3.1, -6.084, 10.394], [-3.117, -6.088, 10.331], [0.014, -6.082, 10.338], [-1.554, -4.588, 10.534], [1.55, -4.565, 10.528], [-0.001, -10.189, 10.524], [3.101, -6.258, 12.649], [-3.104, -6.313, 12.514], [-0.001, -6.292, 12.525], [-1.557, -4.787, 12.95], [1.543, -4.746, 12.713], [0.01, -10.361, 12.68], [0.002, -3.243, 12.725], [-1.555, -8.849, 12.916], [1.552, -8.849, 12.702], [-1.572, -6.128, 14.916], [-1.572, -3.476, 14.994], [0.776, -7.546, 14.961], [1.013, -4.83, 14.847], [0.827, -2.033, 14.979], [0.569, -10.445, 14.746], [3.172, -6.29, 15.425], [-1.478, -8.955, 15.495], [-0.858, -7.513, 17.381], [-0.855, -4.828, 17.169], [1.447, -9.025, 17.134], [1.452, -6.197, 17.308], [1.428, -3.451, 17.318], [-3.196, -6.235, 17.147], [-0.866, -2.111, 17.356], [-0.798, -10.458, 17.397], [-1.593, -6.227, 19.549], [-1.593, -3.419, 19.549], [0.734, -7.632, 19.549], [0.734, -4.823, 19.549], [0.734, -2.014, 19.549], [0.734, -10.44, 19.549], [3.061, -6.227, 19.549], [-1.593, -9.036, 19.549], [-0.817, -7.631, 21.774], [-0.817, -4.823, 21.774], [1.51, -9.036, 21.774], [1.51, -6.227, 21.774], [1.51, -3.418, 21.774], [-3.144, -6.227, 21.774], [-0.817, -2.014, 21.774], [-0.817, -10.44, 21.774]]}, "run_times": ["search of a film's placings with PET-MAD (68 atoms): 79 s on 16 vCPUs (AMD EPYC).", "r²SCAN+rVV10 relaxation of a slab, 5 runs (32 to 68 atoms): 25 to 368 s each on 16 vCPUs (AMD EPYC, Intel Xeon)."]}